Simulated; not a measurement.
{"series": "The resistivity of Mo in place of an atom in conductors for wiring", "what_changes": "the conductor, and the site in a compound", "about": "These values are gathered from the members' own records, and the series may have further members that aren't given here. A pair of members is compared in the methods that have both. The methods disagree on it if two put it in opposite orders, each by more than any stated margin, and it's otherwise too close to tell if one is within that margin. Signs are counted likewise. A percentage is null where the mean size is within the margin. Agreement between methods doesn't show that they're right.", "quantities": [{"quantity": "the added resistivity in the dilute limit, in µΩ·cm per at.%, as a mean over directions", "methods_and_checks": ["The cold residual resistivity of a lone relaxed defect, by plane-wave PAW DFT, with no spin–orbit coupling. This method passed its lab check on elemental metals. The main method differed from the measured residual resistivities of 67 solutes and vacancies, in 12 elemental metals, by 30% on average, where our limit for passing is 35%. The 6 vacancies were off by a factor of 1.6 on average (5 too high), and the 12 solutes in cobalt by a factor of 1.6 on average (11 too low). The worst was a magnetic solute, too low by a factor of 4.9 in r²SCAN, but within a quarter in three other functionals. The main method differed from 6 less certain values, among them Ru's only two, by a factor of 2.3 on average. We found no measurement for Rh, Ir or a compound."], "members": [{"member": "Cu: Mo on the Cu site", "note": "In r²SCAN the large cell's run didn't converge, or left the magnetic state that it began in.", "r²SCAN": 17.8, "PBEsol": 17.9, "RPBE": 18.3}, {"member": "Al3Sc: Mo on the Al site", "r²SCAN": 28.2, "PBEsol": 29.2, "RPBE": 29.2, "LAK": 27.1}, {"member": "Al3Sc: Mo on the Sc site", "r²SCAN": 14.3, "PBEsol": 13.8, "RPBE": 14.4, "LAK": 14.5}, {"member": "CoSi2: Mo off the middle of the Co site", "note": "In r²SCAN it's only metastable, since the same atoms are 0.32 eV lower as a pair: Mo in a hole 2.5 Å from a vacancy on the Co site.", "r²SCAN": 22.1, "PBEsol": 22.0, "RPBE": 22.1, "LAK": 22.0}, {"member": "CoSi2: Mo on the Si site", "r²SCAN": 13.9, "PBEsol": 14.1, "RPBE": 13.9, "LAK": 13.6}, {"member": "CuAl2: Mo on the Al site", "r²SCAN": 19.2, "PBEsol": 18.1, "RPBE": 17.4, "LAK": 19.4}, {"member": "CuAl2: Mo on the Cu site", "r²SCAN": 18.3, "PBEsol": 17.1, "RPBE": 16.6, "LAK": 18.8}, {"member": "Ir: Mo on the Ir site", "note": "Spin–orbit coupling, which these values lack, raises the small cell's by 25%.", "r²SCAN": 1.86, "PBEsol": 1.74, "RPBE": 1.81, "LAK": 2.01}, {"member": "NiAl: Mo on the Al site", "r²SCAN": 17.0, "PBEsol": 17.7, "RPBE": 17.7, "LAK": 16.1}, {"member": "NiAl: Mo on the Ni site", "r²SCAN": 12.7, "PBEsol": 13.0, "RPBE": 13.1, "LAK": 12.1}, {"member": "NiSi: Mo on the Ni site", "r²SCAN": 23.7, "PBEsol": 24.6, "RPBE": 24.7, "LAK": 23.1}, {"member": "NiSi: Mo on the Si site", "note": "In r²SCAN it lies 0.2 eV above two separate defects, Mo on the Ni site and Ni on the Si site, so it's probably only metastable against parting into those.", "r²SCAN": 49.2, "PBEsol": 49.0, "RPBE": 49.1, "LAK": 49.6}, {"member": "Rh: Mo on the Rh site", "r²SCAN": 2.01, "PBEsol": 1.9, "RPBE": 1.97, "LAK": 2.22}, {"member": "Ru: Mo on the Ru site", "r²SCAN": 1.25, "PBEsol": 1.2, "RPBE": 1.24, "LAK": 1.35}, {"member": "RuAl: Mo on the Al site", "r²SCAN": 4.9, "PBEsol": 4.84, "RPBE": 4.9, "LAK": 4.97}, {"member": "RuAl: Mo on the Ru site", "note": "In r²SCAN it lies 0.7 eV above two separate defects, Mo on the Al site and Al on the Ru site, so it's probably only metastable against parting into those.", "r²SCAN": 5.81, "PBEsol": 6.11, "RPBE": 6.11, "LAK": 5.62}, {"member": "Ta: Mo on the Ta site", "note": "Spin–orbit coupling, which these values lack, raises the small cell's by 17%.", "r²SCAN": 0.91, "PBEsol": 0.793, "RPBE": 0.893, "LAK": 1.22}, {"member": "TiSi2: Mo on the Si site", "note": "In r²SCAN it lies 0.7 eV above two separate defects, Mo on the Ti site and Ti on the Si site, so it's probably only metastable against parting into those.", "r²SCAN": 29.1, "PBEsol": 29.8, "RPBE": 29.6, "LAK": 28.2}, {"member": "TiSi2: Mo on the Ti site", "r²SCAN": 7.12, "PBEsol": 6.88, "RPBE": 7.18, "LAK": 7.21}, {"member": "Al: Mo on the Al site", "r²SCAN": 8.04, "PBEsol": 7.57, "RPBE": 7.53, "LAK": 8.46}, {"member": "Co: Mo on the Co site"}, {"member": "Nb: Mo on the Nb site", "r²SCAN": 0.466, "PBEsol": 0.434, "RPBE": 0.458, "LAK": 0.522}, {"member": "W: Mo on the W site", "note": "Spin–orbit coupling, which these values lack, raises the small cell's by 134%.", "r²SCAN": 0.066, "PBEsol": 0.064, "RPBE": 0.071, "LAK": 0.096}, {"member": "Ag: Mo on the Ag site", "note": "Its final runs have a smearing of 0.03 eV, in place of our usual 0.1, unless this note says otherwise. The functionals differ widely here. A magnetic defect's scattering depends on how near each puts its spin-split levels to the Fermi level, so the first one's value is no surer than the others'.", "r²SCAN": 6.02, "PBEsol": 12.3, "RPBE": 6.87}, {"member": "Au: Mo on the Au site", "note": "Its final runs have a smearing of 0.03 eV, in place of our usual 0.1, unless this note says otherwise. The functionals differ widely here. A magnetic defect's scattering depends on how near each puts its spin-split levels to the Fermi level, so the first one's value is no surer than the others'.", "r²SCAN": 8.02, "PBEsol": 14.2, "RPBE": 9.71}, {"member": "Ni: Mo on the Ni site"}, {"member": "Pd: Mo on the Pd site"}, {"member": "Pt: Mo on the Pt site"}, {"member": "V: Mo on the V site"}]}]}